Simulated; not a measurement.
{"material": "amorphous SiO₂/largely crystalline HfO₂ with an oxide layer of 75% Li and 25% Y", "family": "dipole layers between amorphous silica and largely crystalline hafnia", "design": {"dopant": "Y", "codopant": "Li", "share": 75}, "added_cations_1e14_per_cm2": {"Li": 5.44, "Y": 1.81}, "method": "Learned potentials made this structure. NEP89 quenched the two films, and PET-MAD relaxed them, and then, with every mass set to 25 u, melted the middle of the stack at 5000 K, held it at 3200 K for 4.5 ps, cooled it to 1400 K in 9 ps and then to 100 K, and relaxed it. r²SCAN at 500 eV (PAW, Γ point, dipole correction) then relaxed it for up to 12 steps, towards 0.12 eV/Å. Atoms tagged 0 stayed where the potentials put them, and those tagged 2 moved as one body. The undoped stacks' and crystalline oxides' values were calculated beforehand in the DFT code, with the same PAW files. A threshold shift is the vacuum step of a blank, which is the same stack with a layer of HfO₂, less this stack's.", "check_against_measurements": "This method missed its check: for six elements, differences between mean shifts were 0.32 V off, where 0.25 was allowed and predicting no change gives 0.44. That supports a large change's direction, and not its size. The other quantities are unchecked. No measured shift was compared for Li. Measured with Y alone, in other stacks: −0.14 V for 0.1 nm of its oxide, and −0.22 V for 0.7 nm (Zheng et al., IEEE Transactions on Electron Devices, 2022).", "limits": "There is no silicon channel, gate metal or fixed charge, and the layer was put at the interface by hand. The potentials have no explicit long-range electrostatics. PET-MAD's energies favour large dipoles more than r²SCAN's do, so it probably exaggerates differences between layers. The slab's free faces can set its gap. The melt's height is fixed by an assumed volume for each oxide, which the added thickness mostly repeats.", "note": "This is one small glass. Its step scatters from glass to glass by 0.6 to 1.2 V, depending on the layer, so only the mean of many is a prediction. A state's shares are as the DFT code divides it among the atoms, and another division would give other shares.", "zero_of_the_shifts": "The blank only adds HfO₂ to HfO₂, which should shift nothing, yet its vacuum step lies 0.26 ± 0.05 V from that of the stack with no layer, for an unknown cause. So the zero of these shifts is unsure by about that much, and those from the blank were mostly more negative than the measured ones.", "threshold_shift_of_all_cells_V": {"mean": -0.751, "standard_error": 0.082, "cells": 127, "mean_from_the_stack_with_no_layer": -0.49}, "r2SCAN": {"vacuum_step_hafnia_less_silica_eV": -1.016, "slab_gap_eV": 4.259, "highest_filled_state_shares": {"O": 0.95, "Si": 0.04, "Hf": 0.01, "Li": 0.0, "Y": 0.01}, "lowest_empty_state_shares": {"O": 0.4, "Si": 0.0, "Hf": 0.6, "Li": 0.0, "Y": 0.0}, "threshold_shift_V": -0.353, "largest_force_left_eV_per_angstrom": 0.44, "dopants": {"Li": {"effective_coordination_number": 2.88, "oxygen_bond_angstrom": 1.945, "share_of_its_oxygens_on_Si": 0.87, "share_of_its_oxygens_on_Hf": 0.33}, "Y": {"effective_coordination_number": 5.31, "oxygen_bond_angstrom": 2.292, "share_of_its_oxygens_on_Si": 0.55, "share_of_its_oxygens_on_Hf": 0.64}}, "Si_O_Si_bridges": 39, "oxygens_on_one_Si": 18, "O_O_bonds": 0}, "structure_from_the_learned_potentials": {"cell_angstrom": [10.5, 10.5, 28.0], "elements": "O O Si O O O O Si Si O O Si O O O Si O O Si Si Si O O Si O O O Si O O Si Si O O O O O Si Si O O O Si Si O O Si O O Si O O O O O O O O O Si O Si Si O O O O Si Si O O Si Hf O O O Hf Hf O O O Hf O Hf O Hf Hf O O Hf Hf O O O O Hf O O O O Hf Hf O Hf Hf O O O O O O O O O Hf Hf Hf Hf O O O O O Hf O O Hf O O O O Hf O O O Hf Hf O O O Hf O O O Li Li Y Li Li Y O O O O O Li O Li", "tags": "10001011101011000110110111110011001110110101000100010101111001010000100011221212111121222222212221121212211211221112122212211111111212221122122111111111111111", "positions_angstrom": [[9.939, 3.266, 9.61], [0.514, 7.755, 8.182], [7.578, 5.099, 6.221], [5.448, 2.96, 7.575], [9.758, 1.364, 11.478], [6.96, 9.418, 6.004], [6.805, 6.212, 12.632], [9.668, 4.542, 10.616], [2.654, 0.517, 9.661], [1.35, 4.02, 5.637], [0.944, 8.84, 14.793], [0.034, 3.964, 6.621], [1.317, 1.387, 9.843], [3.232, 7.825, 11.103], [3.249, 5.728, 5.867], [6.077, 6.374, 8.475], [7.47, 6.648, 5.647], [9.805, 6.017, 9.84], [10.209, 1.712, 10.008], [3.808, 7.034, 6.631], [5.049, 2.902, 11.188], [5.796, 1.506, 10.802], [5.039, 7.69, 5.802], [7.236, 8.887, 17.76], [0.034, 4.317, 11.912], [7.51, 10.041, 10.732], [3.762, 2.817, 12.214], [3.28, 4.174, 13.142], [6.71, 7.757, 7.908], [0.316, 5.029, 7.812], [6.26, 0.09, 9.923], [4.572, 10.428, 15.37], [4.504, 6.445, 8.005], [2.979, 3.756, 7.708], [0.348, 1.834, 14.404], [3.152, 10.464, 11.155], [8.071, 4.548, 10.82], [4.164, 3.02, 8.532], [6.786, 5.328, 11.299], [8.282, 3.99, 13.899], [4.05, 3.232, 5.384], [1.795, 6.192, 9.879], [5.555, 2.891, 5.969], [0.186, 7.662, 13.918], [9.461, 0.794, 8.815], [3.743, 1.508, 8.94], [9.966, 0.881, 7.285], [5.045, 9.502, 9.878], [0.534, 10.145, 6.973], [2.902, 4.169, 6.117], [2.411, 9.718, 8.712], [6.141, 6.18, 10.073], [6.595, 4.036, 5.457], [5.992, 3.991, 11.937], [0.008, 2.388, 7.009], [5.177, 8.935, 12.453], [3.619, 9.25, 15.913], [2.773, 5.375, 12.161], [0.98, 7.271, 12.426], [0.559, 6.25, 8.823], [9.084, 4.483, 6.055], [4.206, 9.097, 11.234], [1.488, 8.949, 7.627], [4.56, 3.75, 9.897], [8.576, 0.774, 6.475], [6.12, 1.372, 5.794], [6.996, 5.216, 7.756], [7.029, 0.372, 6.73], [2.146, 6.682, 11.417], [2.605, 8.134, 6.741], [6.599, 0.377, 8.354], [6.583, 7.89, 6.283], [1.992, 2.187, 15.652], [0.262, 8.843, 18.269], [6.5, 5.622, 22.608], [1.581, 0.374, 20.802], [4.096, 3.91, 18.437], [2.692, 9.12, 21.084], [0.471, 3.431, 16.51], [9.358, 3.872, 20.603], [0.016, 0.153, 16.578], [6.453, 4.716, 14.224], [7.622, 10.384, 17.266], [9.8, 3.66, 18.47], [4.057, 2.124, 22.572], [1.697, 9.286, 16.659], [0.105, 0.37, 22.189], [4.111, 0.374, 20.608], [9.306, 2.123, 22.563], [2.695, 2.123, 21.093], [7.942, 5.621, 21.08], [9.304, 5.626, 22.559], [6.501, 9.116, 22.608], [3.083, 3.68, 16.709], [1.248, 2.122, 22.616], [5.356, 0.368, 22.193], [4.108, 3.87, 20.609], [0.174, 5.606, 18.152], [8.169, 2.082, 18.696], [6.827, 3.869, 20.801], [3.975, 7.373, 18.41], [5.355, 7.368, 22.186], [8.076, 1.651, 15.512], [5.356, 3.869, 22.194], [7.943, 2.12, 21.086], [8.137, 5.644, 18.95], [5.302, 5.66, 18.024], [1.578, 3.871, 20.802], [2.072, 3.75, 14.108], [3.117, 9.24, 18.87], [9.355, 7.37, 20.597], [6.828, 0.37, 20.798], [0.17, 1.942, 18.724], [2.925, 2.253, 19.054], [6.847, 1.932, 17.079], [0.103, 3.871, 22.191], [7.083, 5.538, 17.134], [2.692, 5.623, 21.086], [1.247, 5.624, 22.61], [9.359, 0.375, 20.601], [8.244, 8.998, 19.07], [4.106, 7.369, 20.602], [6.5, 2.118, 22.612], [3.929, 0.673, 18.433], [8.559, 4.047, 16.906], [5.406, 2.359, 18.533], [9.619, 0.31, 18.307], [5.712, 8.491, 18.014], [4.485, 4.688, 14.023], [5.94, 9.864, 14.743], [5.124, 0.769, 16.721], [0.103, 7.371, 22.183], [0.405, 6.266, 14.768], [1.574, 7.372, 20.791], [4.058, 9.119, 22.558], [7.942, 9.12, 21.078], [9.358, 3.012, 15.187], [9.17, 8.184, 13.642], [6.826, 7.37, 20.791], [1.249, 9.118, 22.608], [9.606, 7.245, 18.576], [9.307, 9.122, 22.554], [4.056, 5.624, 22.564], [2.964, 5.598, 18.985], [0.231, 2.538, 12.583], [10.161, 10.449, 14.778], [1.607, 5.418, 16.439], [0.771, 5.129, 13.296], [3.312, 0.998, 12.806], [6.875, 8.208, 13.734], [6.245, 3.82, 16.132], [6.717, 6.366, 15.278], [2.424, 0.731, 17.057], [3.568, 1.054, 14.626], [8.072, 7.57, 17.131], [8.772, 9.116, 9.883], [2.462, 7.328, 17.075], [8.082, 0.876, 11.855]]}, "structure_after_r2SCAN": {"cell_angstrom": [10.5, 10.5, 28.0], "elements": "O O Si O O O O Si Si O O Si O O O Si O O Si Si Si O O Si O O O Si O O Si Si O O O O O Si Si O O O Si Si O O Si O O Si O O O O O O O O O Si O Si Si O O O O Si Si O O Si Hf O O O Hf Hf O O O Hf O Hf O Hf Hf O O Hf Hf O O O O Hf O O O O Hf Hf O Hf Hf O O O O O O O O O Hf Hf Hf Hf O O O O O Hf O O Hf O O O O Hf O O O Hf Hf O O O Hf O O O Li Li Y Li Li Y O O O O O Li O Li", "tags": "10001011101011000110110111110011001110110101000100010101111001010000100011221212111121222222212221121212211211221112122212211111111212221122122111111111111111", "positions_angstrom": [[10.03, 3.244, 9.683], [0.514, 7.755, 8.182], [7.578, 5.099, 6.221], [5.448, 2.96, 7.575], [9.743, 1.221, 11.451], [6.96, 9.418, 6.004], [7.036, 6.365, 12.491], [9.701, 4.524, 10.66], [2.674, 0.507, 9.655], [1.35, 4.02, 5.637], [1.195, 9.015, 14.534], [0.034, 3.964, 6.621], [1.327, 1.355, 9.905], [3.328, 7.869, 10.74], [3.249, 5.728, 5.867], [6.077, 6.374, 8.475], [7.47, 6.648, 5.647], [9.887, 5.988, 9.924], [10.208, 1.666, 9.986], [3.808, 7.034, 6.631], [5.07, 3.038, 11.17], [5.855, 1.661, 10.791], [5.039, 7.69, 5.802], [7.756, 9.06, 17.417], [0.01, 4.276, 12.008], [7.497, 10.23, 11.0], [3.794, 2.979, 12.215], [3.382, 4.381, 13.094], [6.71, 7.757, 7.908], [0.316, 5.029, 7.812], [6.358, 0.183, 9.967], [4.943, 10.732, 14.958], [4.504, 6.445, 8.005], [2.979, 3.756, 7.708], [0.674, 2.014, 14.06], [3.179, 10.474, 11.151], [8.088, 4.494, 10.721], [4.164, 3.02, 8.532], [6.889, 5.401, 11.232], [8.226, 4.044, 13.621], [4.05, 3.232, 5.384], [1.866, 6.129, 9.763], [5.555, 2.891, 5.969], [0.366, 7.87, 13.678], [9.461, 0.794, 8.815], [3.743, 1.508, 8.94], [9.966, 0.881, 7.285], [5.152, 9.605, 9.929], [0.534, 10.145, 6.973], [2.902, 4.169, 6.117], [2.411, 9.718, 8.712], [6.141, 6.199, 10.058], [6.595, 4.036, 5.457], [5.996, 4.151, 11.904], [0.008, 2.388, 7.009], [5.082, 8.764, 12.468], [4.119, 9.406, 15.39], [2.874, 5.508, 12.039], [1.128, 7.427, 12.19], [0.559, 6.25, 8.823], [9.084, 4.483, 6.055], [4.249, 9.118, 11.191], [1.488, 8.949, 7.627], [4.531, 3.814, 9.867], [8.576, 0.774, 6.475], [6.12, 1.372, 5.794], [6.996, 5.216, 7.756], [7.029, 0.372, 6.73], [2.273, 6.766, 11.214], [2.605, 8.134, 6.741], [6.599, 0.377, 8.354], [6.583, 7.89, 6.283], [2.132, 2.182, 15.599], [0.727, 9.074, 17.814], [7.024, 5.772, 22.267], [2.105, 0.524, 20.461], [4.6, 4.024, 18.084], [3.216, 9.271, 20.743], [0.733, 3.629, 16.215], [9.882, 4.022, 20.263], [0.651, 0.63, 16.232], [6.549, 4.941, 14.11], [8.144, 10.532, 16.868], [10.199, 3.916, 18.081], [4.582, 2.274, 22.232], [2.263, 9.363, 16.269], [0.63, 0.52, 21.848], [4.635, 0.524, 20.267], [9.831, 2.273, 22.223], [3.219, 2.273, 20.752], [8.466, 5.771, 20.739], [9.829, 5.776, 22.219], [7.026, 9.267, 22.268], [3.384, 3.754, 16.514], [1.773, 2.272, 22.275], [5.881, 0.518, 21.852], [4.633, 4.021, 20.268], [0.662, 5.793, 17.802], [8.686, 2.232, 18.301], [7.352, 4.019, 20.46], [4.472, 7.481, 18.093], [5.88, 7.518, 21.846], [8.629, 1.885, 15.213], [5.88, 4.02, 21.853], [8.468, 2.27, 20.745], [8.681, 5.802, 18.62], [5.812, 5.829, 17.822], [2.103, 4.022, 20.462], [2.16, 4.109, 14.092], [3.651, 9.329, 18.556], [9.88, 7.52, 20.256], [7.352, 0.52, 20.458], [0.673, 2.209, 18.433], [3.47, 2.358, 18.73], [7.3, 2.087, 16.724], [0.628, 4.021, 21.851], [7.536, 5.789, 16.866], [3.216, 5.773, 20.746], [1.772, 5.774, 22.269], [9.884, 0.525, 20.26], [8.741, 9.166, 18.732], [4.63, 7.519, 20.262], [7.025, 2.268, 22.272], [4.485, 0.78, 18.132], [8.901, 4.296, 16.506], [5.931, 2.454, 18.232], [10.174, 0.594, 17.999], [6.223, 8.661, 17.651], [4.563, 4.969, 13.971], [6.282, 10.438, 14.108], [5.586, 0.911, 16.355], [0.627, 7.521, 21.843], [0.527, 6.484, 14.546], [2.099, 7.522, 20.451], [4.582, 9.269, 22.218], [8.466, 9.27, 20.738], [9.715, 3.357, 14.721], [9.403, 8.504, 13.27], [7.35, 7.521, 20.45], [1.774, 9.268, 22.268], [10.134, 7.445, 18.225], [9.832, 9.272, 22.213], [4.581, 5.774, 22.223], [3.455, 5.73, 18.64], [0.504, 2.472, 12.31], [10.343, 10.806, 14.587], [2.052, 5.523, 16.037], [0.972, 5.374, 13.074], [3.233, 1.155, 12.701], [7.036, 8.48, 13.419], [6.501, 3.991, 15.967], [6.953, 6.62, 15.086], [2.959, 0.733, 16.846], [3.778, 1.312, 14.431], [8.586, 7.732, 16.801], [9.318, 9.79, 11.43], [2.992, 7.457, 16.679], [7.827, 1.372, 11.998]]}, "run_times": ["melt and quench of 2 cells with the learned potential PET-MAD, 64 runs (158 atoms): 1,985 to 5,179 s each on 4 vCPUs (AMD EPYC, Intel Xeon).", "r²SCAN relaxation, 127 runs (158 atoms): 90 to 595 s each on 16 vCPUs (AMD EPYC, Intel Xeon).", "HSE06 single point, 4 runs (158 atoms): 403 to 1,016 s each on 16 vCPUs (AMD EPYC, Intel Xeon)."]}